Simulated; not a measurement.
{"formula": "YPd4Sn6", "space_group": "I-42m", "property": "relaxed structure and formation energy", "method": {"name": "r²SCAN", "program": "dft", "known_error": "On alloys and other crystals with few anions or none in our tests, it missed measured formation enthalpies by 0.05 eV per atom and volumes by 1.5% on average. Its competing phases and elements may have used any of our builds. Put on one zero, their energies agreed within 0.13 meV per atom in nine of ten, but about one magnetic run in fifty ended in another state."}, "notes": ["The values with spin–orbit coupling rest on a further run, with no atom moved. All the others leave it out.", "The hull is built from a list of measured and predicted phases of these elements, in the same method. Most of those were relaxed by a learned potential and then loosely by DFT, which in a few left the potential's cell as it was.", "In our tests the cohesive energies of 22 transition metals missed by 0.4 eV per atom on average, and a compound carries its elements' errors in proportion.", "The states at the Fermi level are averaged over about 0.1 eV.", "A label such as Sn1 counts that element's sites, in the structure's order.", "The formation energy is relative to hcp Y (ferromagnetic in r²SCAN, unlike the real metal; the moments lower that metal by about 40 meV per Y atom), fcc Pd (ferromagnetic in r²SCAN, unlike the real metal; the moments lower that metal by about 10 meV per Pd atom) and grey Sn.", "Our list of phases has no other structure of this formula, so none was compared.", "r²SCAN puts grey tin, the reference for Sn, about 0.1 eV per atom too far below white tin, the metal (against the real difference in Mehl et al., arXiv:2010.07168). So a metal's formation energy can be about 0.1 eV too high for each Sn atom, as our fit to measured intermetallics also finds, with a wide scatter. That changes its energy above the hull only where elemental Sn is a competing phase."], "structure": {"cell": {"a": 7.13, "c": 9.767}, "sites": [["Y", "2a", 0, 0, 0], ["Pd", "8i", 0.1974, 0.1974, 0.4276], ["Sn", "4c", 0, 0.5, 0], ["Sn", "8i", 0.1551, 0.1551, 0.7051]], "relaxed_in": "r²SCAN", "before_relaxation": {"source": "a calculated one from the Alexandria database", "space_group": "Fmm2", "cell": {"a": 9.995, "b": 10.241, "c": 9.887}, "sites": [["Y", "4a", 0, 0, 0], ["Pd", "8c", 0, 0.1933, 0.4284], ["Pd", "8d", 0.1891, 0, 0.5705], ["Sn", "8b", 0.25, 0.25, 0.0059], ["Sn", "8c", 0, 0.16, 0.7092], ["Sn", "8d", 0.1584, 0, 0.2919]]}}, "values": {"formation_energy_eV_per_atom": -0.447, "energy_above_hull_meV_per_atom": 101, "cohesive_energy_eV_per_atom": 4.09, "band_gap_eV": 0.0, "states_at_fermi_level_per_eV_per_atom": 0.48, "unenhanced_sommerfeld_coefficient_mJ_per_K2_per_mol_of_atoms": 1.14, "density_g_per_cm3": 8.21, "volume_Å3_per_atom": 22.57, "magnetic_order": "none", "formation_energy_with_spin_orbit_eV_per_atom": -0.442, "band_gap_with_spin_orbit_eV": 0.0, "states_at_fermi_level_with_spin_orbit_per_eV_per_atom": 0.49, "dimensions_of_bonding": 3, "is_polar": false, "nearest_neighbours_Å": {"Pd–Sn": 2.63, "Y–Pd": 3.13}, "neighbours": {"Y": "4 Pd at 3.13 Å and 8 Sn (4 at 3.28 and 4 at 3.56 Å) [4 more Sn at 4.01 Å]", "Pd": "6 Sn at 2.63 to 2.84 Å, 1 Y at 3.13 Å and 2 Pd at 3.15 Å", "Sn1": "4 Pd at 2.67 Å, 4 Sn at 3.36 Å and 2 Y at 3.56 Å", "Sn2": "4 Pd (1 at 2.63, 1 at 2.74 and 2 at 2.84 Å), 3 Sn (1 at 3.13 and 2 at 3.36 Å) and 1 Y at 3.28 Å"}, "lowest_mixture_of_other_formulas": [{"formula": "PdSn", "space_group": "Pnma", "share_of_atoms": 0.364, "formation_energy_eV_per_atom": -0.503, "structure_is_from": "the Materials Project"}, {"formula": "YPdSn2", "space_group": "Pnma", "share_of_atoms": 0.364, "formation_energy_eV_per_atom": -0.751, "structure_is_from": "Alexandria"}, {"formula": "PdSn2", "space_group": "Fm-3m", "share_of_atoms": 0.273, "formation_energy_eV_per_atom": -0.338, "structure_is_by_analogy": true}], "energy_above_that_mixture_meV_per_atom": 101}, "notes_on_the_results": {"notes": ["DFT reaches this structure both by itself and after a learned potential has taken the relaxation's first steps. No distortion of lower symmetry was looked for, except any that an order of spins or orbitals brings, so the crystal may be unstable against one.", "The crystal's relaxation began in space group Fmm2 with 11 atoms in the primitive cell, and ended within 0.03 Å of the higher symmetry of space group I-42m.", "The PdSn₂ in the mixture lies 7 meV per atom below a measured form, which is in space group I4_1/acd (COD 1536200).", "No lower state came from starting with parallel spins."]}, "run_times": {"relaxation_and_ground_state": ["The learned potential PET-MAD, first guess at the structure, which DFT may not use (11 atoms): 18 s on 4 vCPUs (Intel Xeon).", "r²SCAN single point, 5 runs (11 atoms): from 14 s (5×5×5 k-mesh, light settings) to 45 s (4×4×4 k-mesh, spin-polarised) on 4 vCPUs (Intel Xeon), summing to 2.8 min.", "r²SCAN relaxation, 2 runs (11 atoms): 23 s (7×7×7 k-mesh, 3 steps) and 27 s (192 k-points, 8 steps) on 16 vCPUs (Intel Xeon).", "r²SCAN relaxation (11 atoms, 4×4×4 k-mesh, 5 steps): 44 s on 4 vCPUs (Intel Xeon).", "r²SCAN single point with band energies (11 atoms, 6×6×6 k-mesh, bands at 171 k-points): 43 s on 16 vCPUs (Intel Xeon).", "r²SCAN single point with density of states (11 atoms, 4×4×4 k-mesh, 8×8×8 k-mesh for the density of states): 13 s on 16 vCPUs (Intel Xeon).", "r²SCAN+SOC single point with density of states (11 atoms, 4×4×4 k-mesh, 8×8×8 k-mesh for the density of states): 41 s on 16 vCPUs (Intel Xeon).", "Together these used 55 vCPU-minutes."]}}